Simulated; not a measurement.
{"formula": "C4H6CaN6O8P2", "space_group": "P2_1/c", "property": "orbital make-up of the electronic states", "method": {"name": "r²SCAN+rVV10, with Löwdin's projections of the states", "program": "our DFT code", "known_error": "In our tests on 61 crystals, our DFT code and VASP agreed within 0.05 eV on a centre and 1 point on a share nine times in ten, but another choice of orbitals often changes a share by 10 to 60% of itself, and typically moves a centre by 0.1 eV, or by 0.3 for an early metal's d and 0.7 for a metal's p."}, "notes": ["Our DFT code projects the states on free atoms' orbitals, made orthogonal by Löwdin's method, and our own script averages over energy, so counts and shares are approximate.", "A shell's centre is the mean energy of the middle 80% of its filled states, over all its element's atoms, and its marks are the means around their 10% and 90% points. Its count includes its share of the bonds, so a formally empty shell has one too.", "Energies are from the valence-band top, and states are counted down to −12 eV. A shell may have gaps between its marks, so its centre is a mean and needn't be a level. Weight in a distant band can pull a mark far out, and the centre too.", "The shares of the highest filled and the lowest empty state are means over any states that are degenerate with them. Those within 0.3 eV can differ, since a flatter band nearby can outweigh that state.", "The rest of the states lies in shells that aren't named, such as most elements' outer s, or in no orbital, as between the atoms. Most metals' empty p shells aren't projected on, so their neighbours' counts and shares take in part of that weight.", "The empty d shell of Ca is projected on for the shares, and not for the counts.", "The d shell of Ca is wide enough to take in part of the neighbours' states, so its weight in the filled states can be too high.", "The remaining notes are on the crystal's structure and ground state.", "The gap in r²SCAN+rVV10 is typically 20 to 30% too narrow, by our tests."], "caution": "Some of these results are doubtful; see the notes after them.", "values": {"filled_shells": {"C 2p": {"electrons_per_atom": 1.7, "centre_eV": -6.05, "lower_mark_eV": -10.1, "upper_mark_eV": -3.8}, "P 3p": {"electrons_per_atom": 1.3, "centre_eV": -5.55, "lower_mark_eV": -9.4, "upper_mark_eV": -2.0}, "O 2p": {"electrons_per_atom": 4.9, "centre_eV": -2.23, "lower_mark_eV": -5.5, "upper_mark_eV": -0.2}, "N 2p": {"electrons_per_atom": 4.1, "centre_eV": -4.97, "lower_mark_eV": -10.1, "upper_mark_eV": -0.3}, "H 1s": {"electrons_per_atom": 0.5, "centre_eV": -7.11, "lower_mark_eV": -9.9, "upper_mark_eV": -4.8}}, "shares_within_0.3_eV_of_the_valence_band_top_percent": {"O 2p": 63, "N 2p": 34, "the rest": 1}, "shares_within_0.3_eV_of_the_conduction_band_bottom_percent": {"C 2p": 52, "O 2p": 24, "N 2p": 14, "Ca 3d": 2, "P 3p": 2, "H 1s": 1, "the rest": 6}, "shares_of_the_highest_filled_state_percent": {"O 2p": 61, "N 2p": 37, "the rest": 1}, "shares_of_the_lowest_empty_state_percent": {"C 2p": 50, "O 2p": 22, "N 2p": 14, "Ca 3d": 4, "P 3p": 2, "H 1s": 1, "the rest": 7}}, "structure": {"cell": {"a": 9.984, "b": 5.206, "c": 13.779, "beta": 122.67}, "sites": [["Ca", "2a", 0, 0, 0], ["C", "4e", 0.2406, 0.1253, 0.9175], ["C", "4e", 0.4093, 0.2072, 0.3502], ["P", "4e", 0.165, -0.0168, 0.706], ["O", "4e", 0.0338, 0.1635, 0.626], ["O", "4e", 0.1665, 0.7782, 0.1639], ["O", "4e", 0.2196, 0.1298, -0.002], ["O", "4e", 0.476, 0.5681, 0.1237], ["N", "4e", 0.1678, 0.5435, 0.3292], ["N", "4e", 0.3441, 0.1249, 0.761], ["N", "4e", 0.3439, 0.2016, 0.4168], ["H", "4e", 0.0948, 0.6733, 0.3353], ["H", "4e", 0.4002, 0.1027, 0.7176], ["H", "4e", 0.3951, 0.0831, 0.4882]], "relaxed_in": "r²SCAN+rVV10", "starting_structure": "a calculated one from the Materials Cloud three-dimensional crystals database, as copied in the data set Massive Atomic Diversity"}, "ground_state": {"method": "r²SCAN+rVV10", "program": "our DFT code", "energy_above_hull_meV_per_atom": 66, "magnetic_order": "none"}, "notes_on_the_results": {"notes": ["What a shell has below the lowest energy that is counted, as in the 2s bands of N, O and F, is left out, so its count can be short. That limit may run through a band here, so the marks and centres of C 2p and N 2p may depend on it."]}, "run_times": {"this_property": ["Our DFT code, r²SCAN+rVV10 single point with density of states, 2 runs (54 atoms, 45 k-points, 330-point k-mesh for the density of states): 1.7 to 1.9 min each on 16 vCPUs (AMD EPYC).", "Of these, the runs added for the analysis of the shells (methods run: r²SCAN+rVV10) used 30 vCPU-minutes.", "Of these, the runs added for the analysis of the band edges (methods run: r²SCAN+rVV10) used 27 vCPU-minutes.", "A calculation may also rest on runs that weren't added for it."]}}